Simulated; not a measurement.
{"formula": "C7H15ClN2O", "space_group": "P2_1", "property": "spin–orbit splittings at the band edges", "method": {"name": "r²SCAN with spin–orbit coupling", "program": "dft", "known_error": "In our tests on 11 semiconductors with no atom heavier than tellurium, r²SCAN's split-off energies were typically 5% under the measured ones (in Carrier and Wei, arXiv:cond-mat/0403409), while its gaps are usually too narrow, and its spin splittings have had only one test against measurement (Sakano et al., arXiv:1205.3005)."}, "notes": ["The bands, and so the gap, were made self-consistent with spin–orbit coupling, with no atom moved.", "Coordinates of k are in the reciprocal axes of the conventional cell.", "The remaining notes are on the crystal's structure and ground state.", "In a crystal of molecules, the gap in r²SCAN+rVV10 was typically 35 to 45% narrower than by G₀W₀ in our tests."], "structure": {"cell": {"a": 7.146, "b": 8.771, "c": 7.758, "beta": 106.22}, "sites": [["C", "2a", 0.0711, -0.0025, 0.2549], ["C", "2a", 0.0769, 0.8441, 0.1872], ["C", "2a", 0.1002, 0, 0.4601], ["C", "2a", 0.2664, 0.9268, 0.8614], ["C", "2a", 0.3037, 0.9436, 0.5535], ["C", "2a", 0.3966, 0.16, 0.7659], ["C", "2a", 0.4117, 0.4281, 0.1895], ["H", "2a", 0.0716, 0.5466, 0.8109], ["H", "2a", 0.0812, 0.1198, 0.4926], ["H", "2a", 0.1669, 0.4497, 0.5521], ["H", "2a", 0.1225, 0.9782, 0.821], ["H", "2a", 0.1828, 0.0663, 0.2196], ["H", "2a", 0.2566, 0.804, 0.8407], ["H", "2a", 0.2506, 0.2077, 0.7314], ["H", "2a", 0.3058, 0.8189, 0.5532], ["H", "2a", 0.3423, 0.9543, 1.0003], ["H", "2a", 0.3246, 0.4794, 0.2691], ["H", "2a", 0.3537, 0.4593, 0.0487], ["H", "2a", 0.4065, 0.9865, 0.484], ["H", "2a", 0.4202, 0.3048, 0.2062], ["H", "2a", 0.4725, 0.1855, 0.9052], ["H", "2a", 0.4781, 0.2047, 0.6778], ["O", "2a", 0.0379, 0.4063, 0.4918], ["N", "2a", 0.0796, 0.7211, 0.1346], ["N", "2a", 0.3852, 0.9904, 0.747], ["Cl", "2a", 0.4072, 0.5522, 0.7221]], "relaxed_in": "r²SCAN+rVV10", "starting_structure": "a measured one from the Crystallography Open Database"}, "values": {"r²SCAN_gap_without_the_coupling_eV": 5.64, "r²SCAN_gap_with_the_coupling_eV": 5.63, "valence_top_at": "near k = (0.04, 0, 0.48)", "conduction_bottom_at": "near k = (0.1, 0.02, −0.06)", "valence_spin_splitting_meV": 2, "valence_spin_splitting_coefficient_α_eV_Å": "under 0.05", "conduction_spin_splitting_meV": 1}, "ground_state": {"method": "r²SCAN+rVV10", "program": "dft", "energy_above_hull_meV_per_atom": 179, "magnetic_order": "none"}, "notes_on_the_results": {"notes": ["Without the coupling, the valence edge at the zone-boundary point k = (0, 0, 0.5) has three levels within 89 meV. With it, the second pair of levels there lies 53 meV lower than the first, and the third 105 meV lower. The closest fit to one threefold level has a split-off energy of 51 meV. That doesn't count as a value, since without the coupling another level lies only 72 meV beyond them, and may be among those pairs.", "Without the coupling, the conduction edge isn't a threefold level that lies clear of the other bands, so it gets no split-off energy.", "Spins at the valence edge: the band's two branches lie 2.1 meV apart. The edge lies 0.037 Å⁻¹ from the zone-boundary point k = (0, 0, 0.5), where time reversal makes them meet, and under 1 meV higher than the band there. Near that point they have no splitting that is linear in k, or one with a coefficient under 0.05 eV Å. The fit gives about 0.037, which is too small to be resolved here.", "Spins at the conduction edge: the band's two branches lie 1.5 meV apart. The edge lies 0.096 Å⁻¹ from Γ, where time reversal makes them meet, and 15 meV lower than the band there. That is more than the splitting, so the edge has been moved by something else, and no linear coefficient describes it."]}, "run_times": {"this_property": ["r²SCAN single point, 2 runs (52 atoms): 8 s (24 k-points) and 13 s (90 k-points) on 16 vCPUs (AMD EPYC).", "r²SCAN single point with band energies, 3 runs (52 atoms, 24 k-points): from 15 s (bands at 20 k-points) to 24 s (bands at 71 k-points) on 16 vCPUs (AMD EPYC), summing to 61 s.", "r²SCAN+SOC single point with band energies (52 atoms, 24 k-points, with a search for the band edges over many further k-points): 1.9 min on 16 vCPUs (AMD EPYC).", "Together these used 52 vCPU-minutes."]}}